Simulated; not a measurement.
{"formula": "K2NaYF6", "space_group": "Fm-3m", "property": "phonon spectrum", "method": {"name": "harmonic phonons by finite displacements in r²SCAN", "program": "Our DFT code for the forces and phonopy 4.13 for the interpolation, with our own scripts for the force constants and sums", "known_error": "In our tests of r²SCAN, 11 of 136 crystals with a measured structure had an imaginary mode, and in 7 crystals whose lowest mode was at 20i to 73i cm⁻¹, VASP's lay within 9 cm⁻¹ of it."}, "notes": ["The force constants are from frozen waves at 8 distinct wavevectors, on a superlattice that is at least 24 Å across.", "The LO–TO splitting is from Born charges and ε∞ found by perturbation theory in our DFT code with r²SCAN.", "The zone's boundary is listed only where a wave doubles the cell.", "The dispersion's lines are in the reciprocal axes of the conventional cell, and run from Γ up to the wave that doubles the primitive cell. At ζ = 0 the longitudinal modes have their shift for that direction.", "A negative frequency is an imaginary one.", "The remaining notes are on the crystal's structure and ground state.", "The gap of a halide in r²SCAN is typically 25 to 35% too narrow, by our tests."], "caution": "Some of these results are doubtful; see the notes after them.", "values": {"has_imaginary_modes": true, "most_imaginary_frequency_cm-1": -94, "most_imaginary_at": "Γ", "highest_frequency_cm-1": 520, "optical_frequencies_at_gamma_cm-1": [-94, -94, -94, 20, 20, 20, 45, 45, 45, 68, 68, 68, 173, 173, 173, 207, 207, 207, 265, 265, 265, 421, 421, 449, 449, 449, 519], "frequencies_at_zone_boundary_cm-1": {"X": [-92, -30, -30, 29, 29, 45, 45, 52, 85, 85, 86, 104, 118, 118, 121, 142, 142, 163, 163, 171, 215, 278, 278, 298, 421, 451, 451, 459, 472, 509], "L": [-57, -44, -44, -27, 11, 11, 28, 28, 54, 54, 66, 83, 118, 121, 121, 172, 172, 190, 190, 191, 226, 247, 247, 270, 432, 432, 440, 440, 516, 520]}, "dispersion_cm-1": {"(ζ, 0, 0)": {"ζ = 0": [-94, -94, -94, 0, 0, 0, 20, 20, 45, 45, 45, 68, 68, 68, 118, 173, 173, 207, 207, 207, 221, 265, 265, 268, 421, 421, 449, 449, 518, 519], "ζ = 1/2": [-93, -62, -62, 17, 17, 32, 32, 49, 53, 53, 77, 85, 86, 86, 131, 166, 166, 187, 187, 201, 211, 265, 272, 272, 421, 435, 450, 450, 502, 517], "ζ = 1": [-92, -30, -30, 29, 29, 45, 45, 52, 85, 85, 86, 104, 118, 118, 121, 142, 142, 163, 163, 171, 215, 278, 278, 298, 421, 451, 451, 459, 472, 509]}, "(ζ, ζ, 0)": {"ζ = 0": [-94, -94, -94, 0, 0, 0, 20, 20, 45, 45, 45, 68, 68, 68, 118, 173, 173, 207, 207, 207, 221, 265, 265, 268, 421, 421, 449, 449, 518, 519], "ζ = 1/2": [-68, -55, -50, 12, 22, 35, 38, 51, 56, 64, 65, 89, 91, 113, 127, 159, 180, 182, 184, 196, 214, 247, 264, 281, 429, 432, 440, 452, 506, 517], "ζ = 1": [-92, -30, -30, 29, 29, 45, 45, 52, 85, 85, 86, 104, 118, 118, 121, 142, 142, 163, 163, 171, 215, 278, 278, 298, 421, 451, 451, 459, 472, 509]}, "(ζ, ζ, ζ)": {"ζ = 0": [-94, -94, -94, 0, 0, 0, 20, 20, 45, 45, 45, 68, 68, 68, 118, 173, 173, 207, 207, 207, 221, 265, 265, 268, 421, 421, 449, 449, 518, 519], "ζ = 1/4": [-83, -77, -77, 18, 18, 34, 34, 49, 49, 50, 53, 70, 90, 90, 112, 178, 178, 195, 195, 201, 224, 256, 256, 268, 425, 425, 446, 446, 517, 520], "ζ = 1/2": [-57, -44, -44, -27, 11, 11, 28, 28, 54, 54, 66, 83, 118, 121, 121, 172, 172, 190, 190, 191, 226, 247, 247, 270, 432, 432, 440, 440, 516, 520]}}, "density_of_states": {"bin_width_cm-1": 40, "percent_of_modes": [11, 16, 10, 4, 14, 4, 8, 2, 0, 0, 6, 7, 7], "percent_imaginary": 10.2}, "mean_frequency_cm-1": null, "zero_point_energy_meV_per_atom": null, "vibrational_entropy_J_per_K_mol_atoms": null, "isochoric_heat_capacity_J_per_K_mol_atoms": null}, "structure": {"cell": {"a": 8.727}, "sites": [["K", "8c", 0.25, 0.25, 0.25], ["Na", "4a", 0, 0, 0], ["Y", "4b", 0.5, 0.5, 0.5], ["F", "24e", 0.2536, 0, 0]], "relaxed_in": "r²SCAN", "starting_structure": "a calculated one from the Materials Project"}, "ground_state": {"method": "r²SCAN", "program": "our DFT code", "energy_above_hull_meV_per_atom": 50, "magnetic_order": "none"}, "notes_on_the_results": {"notes": ["There are imaginary modes at 8 of the 8 wavevectors that were calculated. The lowest calculated mode is 94i cm⁻¹ at Γ. It has 100% of its kinetic energy on F. F moves furthest. So the crystal would distort at 0 K, unless zero-point motion prevents it. Heat can make such a structure stable, which harmonic phonons can't show.", "The optical frequencies at Γ are without the shift of the longitudinal modes, which takes none above the highest.", "The sums over the modes don't count as values, since they need every mode to be real. With every imaginary mode, which is 10.2% of all, taken as a real one of the same size, the sums over the zone give a mean frequency of 187 cm⁻¹, a zero-point energy of 34.9 meV per atom, and at 298 K an entropy of 39.0 and a heat capacity of 22.5 J/(K·mol of atoms). The lowest gap in the spectrum runs from 133 to 142 cm⁻¹."]}, "run_times": {"this_property": ["Our DFT code, r²SCAN single point, 13 runs: from 6 s (10 atoms, 4×4×4 k-mesh) to 23 s (20 atoms, 32 k-points) on 4 vCPUs (AMD EPYC), summing to 3.7 min.", "Our DFT code, r²SCAN single point, 25 runs (40 atoms, 16 k-points): 10 to 18 s each on 16 vCPUs (AMD EPYC), summing to 5.9 min.", "Our DFT code, r²SCAN DFPT permittivity and Born charges with their ground state (10 atoms, 4×4×4 k-mesh, further k-points of its own for the field's response): 16 s on 4 vCPUs (AMD EPYC).", "phonopy, phonon spectrum and thermal properties from given force constants (10 atoms): 3 s on 4 vCPUs (AMD EPYC).", "phonopy, phonon density of states from given force constants (10 atoms): 5 s on 4 vCPUs (AMD EPYC).", "phonopy, phonon dispersion from given force constants (10 atoms): 3 s on 4 vCPUs (AMD EPYC).", "Together these used 1.9 vCPU-hours."]}}